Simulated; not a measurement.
{"formula": "LiMnO2", "space_group": "Pmmn", "property": "altermagnetism and spin splitting", "method": {"name": "r²SCAN+U (U = 1.7 eV on Mn)", "program": "dft", "known_error": "Its classing of a given order agreed with a second analysis for all 137 antiferromagnets in our tests, so it is as sure as the calculated order and structure."}, "notes": ["The remaining notes are on the crystal's structure and ground state.", "A real form can lie above another if it is made at high pressure or temperature. DFT can also misrank two forms, as r²SCAN puts rutile above anatase, and hcp Co above bcc.", "In our tests on oxides, the gap in r²SCAN with a U missed measured ones by 0.5 eV on average, and was about as often too wide as too narrow.", "r²SCAN+U can choose the wrong magnetic order, or give one to a crystal that really has none."], "values": {"is_altermagnet": false, "largest_spin_moment_within_a_sphere_μB": 3.27}, "measured": ["Measured: ordered moment 3.69 μB (for Mn, 11 K, neutron powder diffraction).", "Measured: ordered moment 3.69 μB (for Mn, at 11 K, by neutron diffraction, on a powder)."], "structure": {"origin_choice": 2, "cell": {"a": 2.81, "b": 4.575, "c": 5.731}, "sites": [["Li", "2a", 0.25, 0.25, 0.1169], ["Mn", "2a", 0.25, 0.25, 0.6354], ["O", "2b", 0.25, 0.75, 0.1402], ["O", "2b", 0.25, 0.75, 0.6]], "relaxed_in": "r²SCAN+U (U = 1.7 eV on Mn)", "starting_structure": "a measured one from the Crystallography Open Database"}, "ground_state": {"method": "r²SCAN+U", "program": "dft", "energy_above_hull_meV_per_atom": 10, "magnetic_order": "antiferromagnetic"}, "notes_on_the_results": {"notes": ["In the calculated order, spins are opposed in all of the Mn–Mn pairs at 2.81 Å and in half at 3.10 Å. The real crystal's pattern can be another.", "It isn't an altermagnet, since a translation takes one spin's atoms to the other's, which makes the two spins' bands the same at every k-point. None of the orders that were searched is one.", "The remaining notes are on the crystal's structure and ground state.", "The crystal lies 10 meV per atom above another structure of this formula, one built by analogy with a form of LiDyO₂, in space group P2_1/c."]}}